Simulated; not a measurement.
{"formula": "Gd5Y3O12", "space_group": "I2_12_12_1", "property": "Mössbauer parameters", "of": {"nucleus": "155Gd"}, "method": {"name": "r²SCAN", "program": "dft", "known_error": "In our tests its isomer shifts missed 17 measured ones by 0.02 mm/s on average, of a range of 0.7."}, "notes": ["The parameters are for atoms at rest. Velocities are for the γ ray of 86.5 keV. The coupling is eQVzz, for the ground level's tabulated quadrupole moment Q of +1270 mb (Stone, IAEA, INDC(NDS)-0833, 2021). A site's number counts its element's sites in the structure's order.", "The isomer shift is against a source in SmPd₃, from the density at the nucleus by a straight line that is fitted to the measured shifts of 17 sites. Thirteen of those sites are in closely related silicides, and none is in an oxide. In our tests on three metals, Vzz was 0.4 to 1.6 times the measured one.", "Spin–orbit coupling is left out, which can move the gradients at and beside Gd. In our tests it moved some heavy elements' by next to nothing, and Bi's in Bi₂Se₃ by over half.", "The gradients are those of the magnetic state, whose order, uneven filling of the orbitals or slight distortion can give a site a gradient or an asymmetry that the structure's symmetry forbids.", "The remaining notes are on the crystal's structure and ground state.", "The gap in r²SCAN is typically 20 to 30% too narrow, by our tests.", "r²SCAN can choose the wrong magnetic order, or give one to a crystal that really has none."], "caution": "The crystal's structure or ground state is in some doubt; see the notes after the results.", "structure": {"cell": {"a": 10.723, "b": 10.728, "c": 10.736}, "sites": [["Gd", "4a", 0.0322, 0, 0.25], ["Gd", "4b", 0.25, 0.4686, 0], ["Gd", "4b", 0.25, 0.9676, 0], ["Gd", "4c", 0, 0.25, 0.0316], ["Gd", "4c", 0, 0.25, 0.5331], ["Y", "4a", 0.5329, 0, 0.25], ["Y", "8d", 0.2488, 0.2498, 0.7507], ["O", "8d", 0.1088, 0.3497, 0.8779], ["O", "8d", 0.1113, 0.1528, 0.3788], ["O", "8d", 0.1195, 0.1092, 0.6536], ["O", "8d", 0.1216, 0.3893, 0.1522], ["O", "8d", 0.1518, 0.3792, 0.6122], ["O", "8d", 0.1525, 0.1214, 0.1103]], "relaxed_in": "r²SCAN", "starting_structure": "a calculated one from the Materials Project"}, "values": {"sites": {"Gd1": {"isomer_shift_mm_per_s": 0.49, "quadrupole_coupling_mm_per_s": -6.15, "Vzz_1e21_V_per_m2": -14.0, "asymmetry": 0.6, "Vzz_axis": "at 47° to its shortest bond (to O)"}, "Gd2": {"isomer_shift_mm_per_s": 0.48, "quadrupole_coupling_mm_per_s": -6.54, "Vzz_1e21_V_per_m2": -14.9, "asymmetry": 0.43, "Vzz_axis": "at 46° to its shortest bond (to O)"}, "Gd3": {"isomer_shift_mm_per_s": 0.49, "quadrupole_coupling_mm_per_s": -6.36, "Vzz_1e21_V_per_m2": -14.4, "asymmetry": 0.58, "Vzz_axis": "at 47° to its shortest bond (to O)"}, "Gd4": {"isomer_shift_mm_per_s": 0.49, "quadrupole_coupling_mm_per_s": -5.89, "Vzz_1e21_V_per_m2": -13.4, "asymmetry": 0.6, "Vzz_axis": "at 47° to its shortest bond (to O)"}, "Gd5": {"isomer_shift_mm_per_s": 0.48, "quadrupole_coupling_mm_per_s": -5.81, "Vzz_1e21_V_per_m2": -13.2, "asymmetry": 0.59, "Vzz_axis": "at 47° to its shortest bond (to O)"}}, "mean_isomer_shift_mm_per_s": 0.49}, "ground_state": {"method": "r²SCAN", "program": "dft", "energy_above_hull_meV_per_atom": 0, "magnetic_order": "ferrimagnetic", "kind_of_order_is_decided_in_this_method": false}, "notes_on_the_results": {"notes": ["No hyperfine field is given, since in our tests at Eu and Gd its contact part was 3 to 8 times the whole measured field.", "The remaining notes are on the crystal's structure and ground state.", "The magnetic order is undecided, since the lowest states are too close to rank with confidence."]}, "run_times": {"this_property": ["r²SCAN single point with electric field gradients (40 atoms, 72 k-points, spin-polarised): 1.9 min on 16 vCPUs (AMD EPYC)."]}}